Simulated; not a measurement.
{"formula": "La5Cu2Ag5", "space_group": "C2/m", "property": "Bader charges", "method": {"name": "r²SCAN, with Bader's analysis of the density", "program": "our DFT code", "known_error": "In our tests on over 100 crystals, our DFT code's and VASP's mean charges of an element differed by 0.01 e in the median, and by about 0.3 e at most, in perchlorates, where our DFT code's match a calculation with all the electrons."}, "notes": ["Sites are numbered by element in the order of the structure's list, and are given only where an element's atoms differ by 0.05 e or more.", "A Bader charge is not an oxidation state: in a salt it's usually smaller, and in an alloy it also counts how the atoms share the space.", "Our own script averages the atoms' charges, and gives any maximum of the density on a bond between two like atoms of a non-metal or metalloid to those atoms.", "Electrons between the atoms, as in an electride, count as an atom's unless the density has a maximum there."], "structure": {"cell": {"a": 16.559, "b": 4.283, "c": 11.866, "beta": 132.59}, "sites": [["La", "2a", 0, 0, 0], ["La", "4i", 0.1022, 0, 0.4057], ["La", "4i", 0.199, 0, 0.8144], ["Cu", "4i", 0.3577, 0, 0.7412], ["Ag", "2d", 0, 0.5, 0.5], ["Ag", "4i", 0.26, 0, 0.3331], ["Ag", "4i", 0.4349, 0, 0.1497]], "relaxed_in": "r²SCAN", "starting_structure": "a calculated one from the Alexandria database"}, "values": {"mean_charges_e": {"La": 1.38, "Cu": -0.7, "Ag": -1.1}, "charges_of_unlike_sites_e": {"La1": 1.44, "La2": 1.38, "La3": 1.34, "Ag1": -1.0, "Ag2": -0.96, "Ag3": -1.29}, "mean_basin_volumes_Å3": {"La": 25.0, "Cu": 20.1, "Ag": 29.0}}, "ground_state": {"method": "r²SCAN", "program": "our DFT code", "energy_above_hull_meV_per_atom": 38, "magnetic_order": "none"}, "run_times": {"this_property": ["Our DFT code, r²SCAN single point with Bader charges (12 atoms, 288 k-points): 23 s on 16 vCPUs (AMD EPYC)."]}}